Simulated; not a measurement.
{"formula": "SiSe2", "space_group": "I-42d", "property": "point defect", "of": {"defect": "F on Se's site"}, "method": {"name": "DD-RSH-CAM supercell at one k-point, with the atoms held where r²SCAN+rVV10 left them after a search in PBEsol, and corrected for its size", "program": "VASP 6.6.1, with our DFT code for the band gap and the permittivities, and pydefect 0.10.1 for the correction", "known_error": "Seventeen donors' levels were 0.19 eV from measured ones on average, but the six deeper than 0.1 eV were 0.4 off and the worst 1.7."}, "notes": ["Charges from +1 to −1 were calculated, in a supercell of 48 atoms whose images lie 11.6 Å apart. There, at one mean-value k-point, away from Γ, VASP relaxed twelve defect structures with PBEsol, and then, with r²SCAN+rVV10, the best at each charge that the defect held. A relaxation stops, often at its first step in the second functional, once it is predicted to gain under 4 meV more in the first or 8 meV in the second, and that gain is counted. One that runs out of steps may have up to 50 meV left. The size correction (after Kumagai and Oba) uses a static permittivity of 7.8 to 8.6 by axis.", "Only the nearest neighbours are listed, so longer bonds may be left out.", "The remaining notes are on the crystal's structure and ground state.", "The gap in r²SCAN+rVV10 is typically 20 to 30% too narrow, by our tests."], "caution": "Some of these results are doubtful; see the notes after them.", "values": {"host_band_gap_eV": 3.69, "stable_charges": [1, 0, -1], "transition_levels": [{"charges": "+1/0", "above_valence_band_eV": 1.76, "below_conduction_band_eV": 1.93}, {"charges": "0/-1", "above_valence_band_eV": 2.28, "below_conduction_band_eV": 1.41}]}, "structure": {"cell": {"a": 5.784, "c": 9.17}, "sites": [["Si", "4a", 0, 0, 0], ["Se", "8d", 0.2334, 0.25, 0.125]], "relaxed_in": "r²SCAN+rVV10", "starting_structure": "a calculated one from the Alexandria database"}, "ground_state": {"method": "r²SCAN+rVV10", "program": "our DFT code", "energy_above_hull_meV_per_atom": 0, "magnetic_order": "none"}, "notes_on_the_results": {"notes": ["VASP then ran DD-RSH-CAM on three of the defect's structures and on the perfect cell, with the atoms held. Those are the states that were stable in r²SCAN or might become so, and the hybrid hasn't tested any other charge. The valence-band top is the perfect cell's highest level, moved by r²SCAN's step from its k-point to the true top, and the gap of 3.7 eV is DD-RSH-CAM's by our DFT code. DD-RSH-CAM's share of exact exchange falls from 100% at short range to 17% at long range, which is the inverse of the crystal's electronic permittivity, and is half way between at 0.4 Å.", "As the Fermi level rises through the gap, the defect's charge goes from +1 to 0, then −1. (+1/0) lies 1.76 eV above the valence-band top and 1.93 eV below the conduction-band bottom. (0/−1) lies 2.28 eV above the valence-band top and 1.41 eV below the conduction-band bottom.", "Counting from the valence-band top, the study from r²SCAN+rVV10's energies, in HSE06's gap of 3.3 eV, has (+1/0) at 1.38 eV; (0/−1) at 1.94 eV. That puts (+1/0) 1.89 eV and (0/−1) 1.33 eV below HSE06's conduction-band bottom.", "At a charge of +1, it has 1 Si at 1.61 Å, where Se had 2 Si at 2.29 Å (of which 1 Si is now 3.89 Å away), and lies 0.7 Å off the site, and one Si atom has moved 1.3 Å away from the defect's site. At a charge of 0, with one unpaired electron and 49% of the atoms' spin on one Si, it has 1 Si at 1.62 Å, where Se had 2 Si at 2.29 Å (of which 1 Si is now 2.89 Å away), and lies 0.9 Å off the site. At a charge of −1, it has 1 Si at 1.61 Å, where Se had 2 Si at 2.29 Å (of which 1 Si is now 2.91 Å away), and lies 1.1 Å off the site.", "At a charge of 0, DD-RSH-CAM leaves a force of 1.3 eV/Å, net of any in the perfect cell, on an atom, so that state might gain up to some tenths of an eV by relaxing.", "Another form of this crystal is 4 meV per atom lower, so this one may be unstable to a distortion that this supercell can't hold."]}, "run_times": {"this_property": ["Our DFT code, r²SCAN DFPT permittivity and Born charges with their ground state (6 atoms, 5×5×5 k-mesh, further k-points of its own for the field's response): 22 s on 4 vCPUs (Intel Xeon).", "Our DFT code, RPA@r²SCAN dielectric matrix at one q-point with its ground state (6 atoms, 4 k-points, 640 empty bands, 150 eV screening cutoff): 15 s on 16 vCPUs (Intel Xeon).", "Our DFT code, DD-RSH-CAM single point (6 atoms, 75 k-points): 30 s on 16 vCPUs (Intel Xeon).", "Our DFT code, DD-RSH-CAM's screened stand-in single point with band energies (6 atoms, 75 k-points, bands at 4 k-points): 40 s on 16 vCPUs (Intel Xeon).", "Our DFT code, r²SCAN single point, 2 runs (6 atoms): 6 s (75 k-points) and 8 s (245 k-points) on 4 vCPUs (AMD EPYC).", "Our DFT code, r²SCAN single point with band energies, 3 runs (6 atoms, 75 k-points): from 7 s (bands at 17 k-points) to 12 s (bands at 60 k-points) on 4 vCPUs (AMD EPYC), summing to 27 s.", "Our DFT code, HSE06 single point with band energies (6 atoms, 75 k-points, bands at 4 k-points): 46 s on 16 vCPUs (Intel Xeon).", "Our DFT code, r²SCAN single point with band energies (6 atoms, 5×5×5 k-mesh, bands at 4 k-points): 12 s on 4 vCPUs (Intel Xeon).", "Our DFT code, r²SCAN DFPT Γ-point phonons, permittivity and Born charges with their ground state (6 atoms, 5×5×5 k-mesh, further k-points of its own for the field's response): 9 s on 16 vCPUs (AMD EPYC).", "pydefect, finite-size charge corrections, 12 runs: 2 to 3 s each on 4 vCPUs, summing to 25 s.", "Its runs, timed or not, include those on the perfect crystal, and the semilocal search for the defect's structures."]}}